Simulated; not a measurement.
{"step": "Si• + H₂O → Si–OH + H", "site": "a dangling bond on Si, backed by three Si", "place": "0.6 Å into the Si from interface 1, the upper (001) face of Si under HfO₂", "stack": "HfO₂ on Si(001)", "series": ["a molecule that passivates one dangling bond and frees an H atom (at H111, a dangling bond on Si, backed by three Si) in a stack of HfO₂ on Si(001), by the molecule", "the step X• + H₂O → X–OH + H (X is the site's own atom), at the dangling bonds in a stack of HfO₂ on Si(001)"], "model": "The clean cell has 237 atoms and is 10.9 × 10.9 Å in the plane. It repeats 17 Å of Si and 14 Å of amorphous HfO₂, with no vacuum. The cell is a periodic stack of 17 Å of Si(001), at its own r²SCAN lattice in the plane, and 14 Å of amorphous HfO₂, of about 10.0 g/cm³. The channel's two faces have 24 Si–O and 4 Si–H bonds, and 2 Si–Si between their own atoms. The film has just enough oxygen to close every shell. The learned potentials NEP89 and PET-MAD melted the film and cooled it over about 160 ps, with restraints that kept the faces' chosen bonds, the layers and a small dipole, and kept it from crystallising. It was chosen from several such quenches for a clean gap and a weak field in the channel, in r²SCAN. r²SCAN made and undid 24 defects in it, to let it settle, and relaxed its atoms and its period. A real interface has many local structures, and this is only one model.", "method": "Plane-wave PAW DFT in our DFT code, with waves that fade out about a cutoff of 510 eV and end at 561, the one k-point (¼, ¼, ¼) and 0.01 eV of Gaussian smearing. A model of springs sketched routes for this step, with its possible partners and the sides from which they meet. A learned potential followed those, and proposed 4 routes. The meta-GGA r²SCAN took a single point at each one's top, and relaxed the ends of each, with all atoms free in a fixed lattice. It ran a climbing-image nudged elastic band of five inner images on 2 of them, and the one with about the lowest top is given, with a preference for the named bonds and for low ends. The screened hybrid HSE06 then relaxed that route's ends and band again. The values in the double range-separated hybrid HISS and the long-range corrected hybrid LC-ωPBE are single points on HSE06's structures. The values in r²SCAN+rVV10 and the GGA RPBE are single points on r²SCAN's structures. The periodic images of each stage's fitted dipole are removed by this study's own model of layered dielectrics. Every functional's start, top and end were solved with a search for lower electronic states. This is one step at one site of one model, and another mechanism can be lower. The energies have no vibrations, tunnelling or temperature.", "known_errors": "Against 10 measured activation energies of H₂'s reaction with dangling bonds and of the H's loss, with zero-point terms, HSE06 was 0.35 eV off on average (16% of their size). That missed our marks, but beat predicting no change between like cases. The others' mean misses were: HISS 0.36 eV (17%), r²SCAN 0.39 eV (18%). At the Si and Ge of a channel, its barriers counted from H₂ in the gas were on average 0.33 eV too low (21%), and its energies to free an H atom 0.48 eV too high (18%). Some of the measured barriers count from H₂ dissolved in the oxide, which could move that first error by 0.1 eV (6%) either way. Those are all in Si, SiGe, SiC or SiO₂, and no other material's, passivant's or step's energy was checked. In 162 cases drawn at random, a wider search from another seed found a top over 0.1 eV lower in r²SCAN for 11, by up to 1.05 eV (65% of its barrier). In 124 cases, VASP's r²SCAN barrier on the same structures differed by 0.01 eV on average (0.9%). A site alone was relaxed once from the clean stack's structure, with no search for lower forms. ", "notes": ["In HSE06 and r²SCAN the H that is given off ends bonded to Si91, and not as a free atom.", "In HSE06 and r²SCAN the program warned that an end may lie above its minimum, which would make the barrier from it too low.", "In HSE06 the path passes a well of at least 0.58 eV, so it is more than one step, and only one of its tops was climbed.", "In r²SCAN the path passes a well of at least 0.27 eV, so it is more than one step, and only one of its tops was climbed."], "conventions": "The reaction energy is the end's less the start's. Each is this route's own local minimum, with the reactants or the products side by side, and their lowest form can lie well under it. Atoms keep their numbers in the clean stack, but for added ones and the site's own H, which follow those, and z runs across the layers. Each near atom is given in one periodic image, so a bond may cross the cell's edge. An IAO charge is an atom's charge in our DFT code's intrinsic atomic orbitals.", "bonds_in_HSE06": {"broken": ["Hf182–O238", "O238–H240"], "formed": ["Si91–H240", "Si100–O238"]}, "barrier_eV": {"HSE06": 1.51, "HISS": 1.62, "LC-ωPBE": 1.55, "r²SCAN": 1.46, "r²SCAN+rVV10": 1.46, "RPBE": 1.3}, "reverse_barrier_eV": {"HSE06": 1.16, "HISS": 1.2, "LC-ωPBE": 1.12, "r²SCAN": 1.19, "r²SCAN+rVV10": 1.18, "RPBE": 1.23}, "reaction_energy_eV": {"HSE06": 0.35, "HISS": 0.42, "LC-ωPBE": 0.42, "r²SCAN": 0.27, "r²SCAN+rVV10": 0.29, "RPBE": 0.07}, "eV over the neutral dangling bond alone and H₂O in the gas": {"start": {"HSE06": -0.01, "HISS": -0.11, "LC-ωPBE": -0.07, "r²SCAN": -0.24, "r²SCAN+rVV10": -0.48, "RPBE": 0.67}, "top": {"HSE06": 1.5, "HISS": 1.51, "LC-ωPBE": 1.48, "r²SCAN": 1.21, "r²SCAN+rVV10": 0.98, "RPBE": 1.97}, "end": {"HSE06": 0.34, "HISS": 0.31, "LC-ωPBE": 0.35, "r²SCAN": 0.03, "r²SCAN+rVV10": -0.2, "RPBE": 0.74}}, "agreement_of_the_functionals": {"spread_of_the_barrier": "0.32 eV, or 21% of HSE06's barrier", "all_give_the_reaction_energy_one_sign": true}, "paths": {"HSE06": {"distance_along_it_angstrom": [0.0, 2.44, 4.87, 7.8, 8.73, 10.27, 12.81], "uncorrected_energy_eV": [0.0, 0.36, 1.51, 0.33, 0.55, 0.91, 0.35], "lengths_angstrom": {"Si91–H240": [4.21, 3.84, 3.12, 2.97, 2.51, 3.38, 1.56], "Si100–O238": [3.01, 2.61, 1.73, 1.67, 1.66, 1.66, 1.66], "Hf182–O238": [2.21, 2.68, 3.61, 3.81, 3.76, 3.73, 3.44], "O238–H240": [0.97, 0.97, 1.27, 2.85, 3.19, 2.82, 2.7]}}, "r²SCAN": {"distance_along_it_angstrom": [0.0, 2.48, 5.9, 8.18, 9.83, 11.62, 13.35], "uncorrected_energy_eV": [0.0, 0.14, 1.46, 0.56, 0.31, 0.58, 0.27], "lengths_angstrom": {"Si91–H240": [4.2, 4.45, 3.1, 3.35, 1.56, 3.38, 1.56], "Si100–O238": [2.99, 2.87, 1.74, 1.66, 1.67, 1.66, 1.66], "Hf182–O238": [2.21, 2.39, 3.58, 3.45, 3.31, 3.49, 3.38], "O238–H240": [0.97, 0.98, 1.28, 3.08, 2.81, 3.07, 2.75]}}}, "hydrogen's_vibrations_in_r²SCAN": {"moving_atoms_with_all_others_held": ["H240"], "harmonic_modes_per_cm": {"start": [608, 1024, 3384], "top": ["1042i", 650, 964], "end": [494, 650, 1696]}, "zero_point_energy_to_add_eV": {"barrier": {"H": -0.211, "D": -0.149}, "reverse_barrier": {"H": -0.076, "D": -0.054}, "reaction_energy": {"H": -0.135, "D": -0.095}}}, "rates": {"about": "Estimates as (kT/h) exp(−barrier/kT), with any zero-point term above, and with no entropy or tunnelling. They are for atoms that already lie as at that end, so the supply of a reactant isn't in them. A barrier under 0.15 eV has none, nor has a path with no top between its ends, or an end that is held or that lies over a dip. The isotope ratio is from the harmonic partition functions of the modes above. An error of 0.1 eV is a factor of 18 at 125 °C, and of 6 at 400 °C.", "forward at 125 °C": {"log10_per_second": {"HSE06": -3.5, "HISS": -4.9, "LC-ωPBE": -4.0, "r²SCAN": -2.9, "r²SCAN+rVV10": -2.9, "RPBE": -0.9}, "spread_in_decades": 4.0, "rate_over_that_with_D_for_every_moving_H": 6.1}, "forward at 400 °C": {"log10_per_second": {"HSE06": 3.4, "HISS": 2.6, "LC-ωPBE": 3.1, "r²SCAN": 3.8, "r²SCAN+rVV10": 3.8, "RPBE": 5.0}, "spread_in_decades": 2.4, "rate_over_that_with_D_for_every_moving_H": 2.9}, "reverse at 125 °C": {"log10_per_second": {"HSE06": -0.8, "HISS": -1.3, "LC-ωPBE": -0.3, "r²SCAN": -1.2, "r²SCAN+rVV10": -1.1, "RPBE": -1.7}, "spread_in_decades": 1.4, "rate_over_that_with_D_for_every_moving_H": 2.1}, "reverse at 400 °C": {"log10_per_second": {"HSE06": 5.0, "HISS": 4.7, "LC-ωPBE": 5.3, "r²SCAN": 4.8, "r²SCAN+rVV10": 4.9, "RPBE": 4.5}, "spread_in_decades": 0.8, "rate_over_that_with_D_for_every_moving_H": 1.7}}, "electrons_in_HSE06": {"gap of Si, eV": 1.13, "start": {"iao_charges": {"O238": -0.68, "H239": 0.38, "H240": 0.37, "Si100": -0.1}, "hirshfeld_spins": {"Si100": 0.49}, "localised orbitals over the valence edge of Si": [{"eV": 1.1, "spin": "down", "filling": 0.0, "largest_shares": {"Si100": 0.3, "H240": 0.07, "Si99": 0.04}}]}, "top": {"iao_charges": {"O238": -0.69, "H239": 0.41, "H240": 0.1, "Si100": 0.41}, "hirshfeld_spins": {"H240": 0.27, "Hf224": 0.23, "O238": 0.16, "Si100": 0.05}, "localised orbitals over the valence edge of Si": [{"eV": 0.31, "spin": "up", "filling": 1.0, "largest_shares": {"H240": 0.41, "O238": 0.13, "Hf224": 0.1}}]}, "end": {"iao_charges": {"O238": -0.81, "H239": 0.4, "H240": -0.11, "Si100": 0.53}, "hirshfeld_spins": {"Si83": 0.25, "H240": 0.11, "Si91": 0.11, "Si100": 0.11}, "localised orbitals over the valence edge of Si": [{"eV": 0.83, "spin": "down", "filling": 0.0, "largest_shares": {"Si83": 0.21, "H240": 0.11, "Si100": 0.1, "Si91": 0.08}}]}}, "ends_in_HSE06": {"start": [{"atom": "O238", "bonds_angstrom": {"H240": 0.968, "H239": 0.98, "Hf182": 2.212}, "bond_angles_degrees": [109.0, 109.7, 128.1]}, {"atom": "H239", "bonds_angstrom": {"O238": 0.98}}, {"atom": "H240", "bonds_angstrom": {"O238": 0.968}}, {"atom": "Si100", "bonds_angstrom": {"Si91": 2.305, "Si92": 2.336, "Si99": 2.409}, "bond_angles_degrees": [110.7, 112.9, 117.6]}], "end": [{"atom": "O238", "bonds_angstrom": {"H239": 0.963, "Si100": 1.658}, "bond_angles_degrees": [115.3]}, {"atom": "H239", "bonds_angstrom": {"O238": 0.963}}, {"atom": "H240", "bonds_angstrom": {"Si91": 1.557}}, {"atom": "Si100", "bonds_angstrom": {"O238": 1.658, "Si99": 2.367, "Si92": 2.387, "Si91": 2.412}, "bond_angles_degrees": [98.8, 102.5, 106.3, 111.1, 118.8, 119.8]}]}, "near_atoms_in_HSE06_angstrom": {"start": {"H240": [0.03, -1.86, 0.42], "O238": [-0.06, -2.69, 0.91], "H239": [-0.9, -3.13, 0.68], "O164": [-0.76, 1.29, 1.36], "Hf224": [1.25, 1.03, 1.54], "Si100": [-0.5, -1.39, -1.76], "O192": [1.53, -0.99, 1.38], "O112": [2.57, 0.97, -0.22], "Si91": [-1.34, 0.49, -2.79], "O108": [-2.73, 2.33, -0.15], "Si92": [1.51, -2.27, -2.58], "Hf168": [-1.58, 0.57, 3.31], "Si97": [-3.02, 1.64, -1.62], "O210": [-0.94, -1.35, 3.45], "O157": [-3.2, -0.26, 2.13], "Hf182": [0.84, -2.44, 2.92], "Si101": [3.11, 1.92, -1.44], "Si99": [-2.14, -3.13, -1.5], "O106": [-4.15, 0.51, -0.99], "Si90": [1.52, 3.22, -2.63], "Si82": [0.11, 1.9, -4.01], "O110": [-2.39, -3.56, 0.06], "O114": [3.29, -3.22, 0.35], "Si103": [2.7, -3.78, -1.07], "O144": [0.0, -4.6, 2.43], "Si83": [-2.65, -0.83, -4.22], "O105": [1.6, -4.97, -0.64], "Si96": [-3.89, -2.2, -2.77], "O149": [-2.11, -3.72, 3.37], "O214": [2.35, -3.95, 2.87], "Si84": [0.2, -3.58, -4.09], "Hf146": [-3.24, -4.16, 1.82]}, "top, those over 0.1 Å from the start": {"H240": [0.0, 0.0, 0.0], "O238": [-0.66, -1.09, 0.0], "H239": [-1.53, -0.95, 0.41], "O164": [-0.79, 1.34, 1.48], "Si100": [-0.6, -1.52, -1.67], "O192": [1.54, -1.11, 1.45], "O112": [2.7, 0.9, -0.15], "Si91": [-1.35, 0.39, -2.79], "Hf182": [0.92, -2.37, 2.98], "Si99": [-2.2, -3.27, -1.54], "O110": [-2.52, -3.62, 0.0], "O144": [0.06, -4.42, 2.33]}, "end, those over 0.1 Å from the start": {"H240": [-0.21, 1.01, -1.35], "O238": [-0.66, -1.21, 0.12], "H239": [-1.54, -1.16, 0.5], "Si100": [-0.61, -1.57, -1.49], "O192": [1.55, -1.09, 1.44], "Si91": [-1.14, 0.55, -2.51], "Si92": [1.44, -2.29, -2.48], "Hf182": [0.9, -2.37, 2.96], "Si99": [-2.23, -3.29, -1.54], "O110": [-2.57, -3.68, -0.01], "O144": [0.04, -4.43, 2.32]}}, "other_routes_in_r²SCAN": ["Its top lies 0.28 eV under the given one's, and in it O192–H239 also breaks, O238–H239 also forms and Si100–O238 doesn't change as named."], "run_times": ["r²SCAN relaxation in our DFT code (237 atoms): 120 s on 16 vCPUs (AMD EPYC).", "r²SCAN single point with a search for lower states in our DFT code, 5 runs (236 to 239 atoms): 216 to 603 s each on 16 vCPUs (AMD EPYC, Intel Xeon).", "sketches of the reaction's routes from a model of springs: 3 s on 2 vCPUs (Intel Xeon).", "searches for saddles and their ends with a learned potential, and not DFT (239 atoms): 147 s on one shared H100.", "r²SCAN single point in our DFT code, 4 runs (239 atoms): 166 to 242 s each on 16 vCPUs (AMD EPYC 9755, Intel Xeon 6975P-C).", "r²SCAN relaxation of a reaction's end in our DFT code, 9 runs (236 to 239 atoms): 175 to 865 s each on 16 vCPUs (AMD EPYC, Intel Xeon).", "r²SCAN elastic band in our DFT code, 2 runs (239 atoms): 2,370 to 5,533 s each on 32 vCPUs (AMD EPYC 9755, Intel Xeon).", "HSE06 relaxation in our DFT code (237 atoms): 712 s on 16 vCPUs (AMD EPYC).", "HSE06 single point with a search for lower states in our DFT code (237 atoms): 1,194 s on 32 vCPUs (AMD EPYC).", "HSE06 relaxation of a reaction's end in our DFT code, 2 runs (239 atoms): 34 to 46 s each on one H100.", "HSE06 elastic band in our DFT code (239 atoms): 974 s on one H100.", "HSE06 single point with a search for lower states in our DFT code, 3 runs (239 atoms): 56 to 59 s each on one H100.", "HSE06 relaxation of a reaction's end in our DFT code (236 atoms): 35 s on one H200.", "HSE06 single point with a search for lower states in our DFT code (236 atoms): 48 s on one H200.", "HISS single point with a search for lower states in our DFT code, 3 runs (239 atoms): 68 to 76 s each on one H100.", "HISS single point with a search for lower states in our DFT code (237 atoms): 1,365 s on 32 vCPUs (AMD EPYC).", "HISS single point with a search for lower states in our DFT code (236 atoms): 64 s on one H200.", "RPBE single point with a search for lower states in our DFT code, 5 runs (236 to 239 atoms): 186 to 540 s each on 16 vCPUs (AMD EPYC, Intel Xeon, Intel Xeon 6975P-C).", "r²SCAN+rVV10 single point with a search for lower states in our DFT code, 5 runs (236 to 239 atoms): 256 to 475 s each on 16 vCPUs (AMD EPYC, Intel Xeon).", "LC-ωPBE single point with a search for lower states in our DFT code, 3 runs (239 atoms): 130 to 132 s each on one H100.", "LC-ωPBE single point with a search for lower states in our DFT code, 2 runs (236 to 237 atoms): 123 to 148 s each on one H200.", "r²SCAN displacements of hydrogen in our DFT code, 3 runs (239 atoms): 535 to 1,178 s each on 16 vCPUs (AMD EPYC, Intel Xeon)."]}